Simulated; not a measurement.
{"formula": "Ba2AgF8", "space_group": "Immm", "property": "refractive index and optical absorption", "method": {"name": "r²SCAN by independent particles, moved to HSE06's gap, without excitons, local fields, phonons or spin–orbit coupling", "program": "dft", "known_error": "We have no test on magnets, and in our tests on 54 other crystals with direct gaps over 1.2 eV, it missed the refractive index measured below the gap by 3% on average."}, "notes": ["The onsets share the error of HSE06's gap. We have no test on such magnets, and in our tests on 44 magnetic insulators of 3d metals HSE06 missed the measured gap by 0.7 eV on average.", "The remaining notes are on the crystal's structure and ground state.", "Where the moments lie on non-metals, the gap in r²SCAN can be far narrower than a hybrid functional's.", "r²SCAN can choose the wrong magnetic order, or give one to a crystal that really has none."], "caution": "Some of these results are doubtful; see the notes after them.", "values": {"refractive_index_at_long_wavelengths": 1.76, "electronic_permittivity": 3.1, "refractive_index_at_589_nm": 1.84, "refractive_index_at_589_nm_by_polarisation": {"along a": 1.58, "along b": 1.99, "along c": 1.91}, "birefringence_at_long_wavelengths": 0.338, "birefringence_at_589_nm": 0.406, "abbe_number": 11, "onset_of_direct_absorption_at_1_per_μm_eV": 3.14, "onset_above_band_gap_eV": 0.11, "onset_of_direct_absorption_at_10_per_μm_eV": 3.79, "direct_absorption_at_589_nm_per_μm": 0, "efficiency_of_an_ideal_solar_cell_0.5_μm_thick_by_direct_absorption_percent": 3.0}, "structure": {"cell": {"a": 4.692, "b": 5.313, "c": 13.539}, "sites": [["Ag", "2a", 0, 0, 0], ["Ba", "4i", 0, 0, 0.3189], ["F", "4h", 0, 0.1891, 0.5], ["F", "4j", 0.5, 0, 0.2204], ["F", "8l", 0, 0.2412, 0.1072]], "relaxed_in": "r²SCAN", "starting_structure": "a calculated one from the Alexandria database"}, "ground_state": {"method": "r²SCAN", "program": "dft", "energy_above_hull_meV_per_atom": 40, "magnetic_order": "antiferromagnetic"}, "notes_on_the_results": {"notes": ["Every transition is moved up by 1.66 eV, which makes the least direct gap 3.14 eV, as in HSE06. The band gap in HSE06 is 3.03 eV, and without phonons nothing is absorbed between the two.", "The transition across r²SCAN's least direct gap is weak: its Kane energy 2|p|²/m is 0.01 eV, as a mean over polarisations (0.04 along a, 0.00 along b and 0.00 along c). The first transition at that point whose mean Kane energy is 1 eV or more lies 3.06 eV higher.", "Some polarisation reaches 1 per μm at 3.14 eV, and at 3.25 eV all of them do, a spread of 0.11 eV. By axis, it is first reached at 3.14 eV along a, 3.25 eV along b and 3.19 eV along c.", "Up to 10 eV, the mean ε₂, smoothed, has peaks of 4.3 at 4.0 eV, 1.1 at 5.8 eV and 5.1 at 6.4 eV.", "Sunlight (AM1.5G) offers 1.7 mA/cm² above the band gap of 3.03 eV, of which a film 500 nm thick on a mirror, with no reflection at its front, absorbs 1.2 by direct transitions. With only the radiative loss of a perfect absorber with that gap, a film's efficiency would be 3.0%. That is as uncertain as the absorption near the edge.", "The shift exceeds the gap that it corrects, so the strength of the absorption near the edge is uncertain. Where that absorption is strong, the index is uncertain too, even at long wavelengths. In a magnet one shift for all transitions is crude, and those within an ion's own shell, which colour many such crystals, are missing.", "The remaining notes are on the crystal's structure and ground state.", "Started from a learned potential's guess instead, DFT relaxes the crystal into another form, with space group C2/m and 15.28 Å³ per atom, which is 29 meV per atom lower, and which the energy above the hull doesn't count."]}, "run_times": {"this_property": ["HSE06 single point with band energies (22 atoms, 30 k-points, bands at 6 k-points, spin-polarised): 64 s on 16 vCPUs (AMD EPYC).", "r²SCAN single point with independent-particle optics, 2 runs (22 atoms, 120 k-points, spin-polarised): 26 s (1 k-point for the optics, 49 empty bands) and 15 min (91 empty bands) on 16 vCPUs (AMD EPYC).", "Together these used 4.4 vCPU-hours."]}}